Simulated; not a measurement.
{"formula": "Fe2Ni4Al27", "space_group": "P1", "property": "electric field gradients and quadrupole couplings", "method": {"name": "r²SCAN", "program": "our DFT code", "known_error": "In our tests on 74 crystals, 83 quadrupole couplings of various elements lay typically 10% from the measured ones, and within 25% four times in five, though small ones can be far off."}, "notes": ["The gradients are for atoms at rest. Vzz is the tensor's principal value of largest size. A coupling is the size of eQVzz/h, for the isotope's tabulated quadrupole moment Q (Stone, IAEA, INDC(NDS)-0833, 2021). A site's number counts its element's sites in the structure's order.", "The remaining notes are on the crystal's structure and ground state.", "r²SCAN puts the magnetic metals Cr, Fe and Co too low in energy beside many of their compounds, so one that has been made can seem unstable, most of all where that element is among its competing phases."], "caution": "Some of these results are doubtful; see the notes after them.", "values": {"sites": {"Fe1": {"Vzz_1e21_V_per_m2": 1.36, "asymmetry": 0.7}, "Fe2": {"Vzz_1e21_V_per_m2": 2.46, "asymmetry": 0.16}, "Fe3": {"Vzz_1e21_V_per_m2": 1.61, "asymmetry": 0.57}, "Fe4": {"Vzz_1e21_V_per_m2": 2.31, "asymmetry": 0.17}, "Ni1": {"Vzz_1e21_V_per_m2": -1.01, "asymmetry": 0.73, "isotope": "61Ni", "quadrupole_coupling_size_MHz": 3.94, "highest_NQR_line_MHz": 2.14}, "Ni2": {"Vzz_1e21_V_per_m2": -0.99, "asymmetry": 0.54, "isotope": "61Ni", "quadrupole_coupling_size_MHz": 3.87, "highest_NQR_line_MHz": 2.02}, "Ni3": {"Vzz_1e21_V_per_m2": -1.23, "asymmetry": 0.46, "isotope": "61Ni", "quadrupole_coupling_size_MHz": 4.82, "highest_NQR_line_MHz": 2.49}, "Ni4": {"Vzz_1e21_V_per_m2": -1.22, "asymmetry": 0.38, "isotope": "61Ni", "quadrupole_coupling_size_MHz": 4.78, "highest_NQR_line_MHz": 2.45}, "Ni5": {"Vzz_1e21_V_per_m2": -1.44, "asymmetry": 0.19, "isotope": "61Ni", "quadrupole_coupling_size_MHz": 5.64, "highest_NQR_line_MHz": 2.84}, "Ni6": {"Vzz_1e21_V_per_m2": -1.3, "asymmetry": 0.07, "isotope": "61Ni", "quadrupole_coupling_size_MHz": 5.11, "highest_NQR_line_MHz": 2.56}, "Ni7": {"Vzz_1e21_V_per_m2": -1.58, "asymmetry": 0.12, "isotope": "61Ni", "quadrupole_coupling_size_MHz": 6.2, "highest_NQR_line_MHz": 3.11}, "Ni8": {"Vzz_1e21_V_per_m2": -1.3, "asymmetry": 0.18, "isotope": "61Ni", "quadrupole_coupling_size_MHz": 5.11, "highest_NQR_line_MHz": 2.57}, "Al1": {"Vzz_1e21_V_per_m2": -2.38, "asymmetry": 0.78, "Vzz_axis": "towards a neighbouring Fe", "isotope": "27Al", "quadrupole_coupling_size_MHz": 8.45, "highest_NQR_line_MHz": 2.32}, "Al2": {"Vzz_1e21_V_per_m2": -2.17, "asymmetry": 0.67, "Vzz_axis": "towards a neighbouring Fe", "isotope": "27Al", "quadrupole_coupling_size_MHz": 7.69, "highest_NQR_line_MHz": 2.15}, "Al3": {"Vzz_1e21_V_per_m2": -2.19, "asymmetry": 0.74, "Vzz_axis": "towards a neighbouring Fe", "isotope": "27Al", "quadrupole_coupling_size_MHz": 7.77, "highest_NQR_line_MHz": 2.15}, "Al4": {"Vzz_1e21_V_per_m2": 1.12, "asymmetry": 0.95, "Vzz_axis": "at 69° to its shortest bond (to Ni)", "isotope": "27Al", "quadrupole_coupling_size_MHz": 3.99, "highest_NQR_line_MHz": 1.06}, "Al5": {"Vzz_1e21_V_per_m2": 1.15, "asymmetry": 0.96, "Vzz_axis": "at 74° to its shortest bond (to Ni)", "isotope": "27Al", "quadrupole_coupling_size_MHz": 4.07, "highest_NQR_line_MHz": 1.08}, "Al6": {"Vzz_1e21_V_per_m2": -2.03, "asymmetry": 0.29, "Vzz_axis": "at 16° to its shortest bond (to Fe)", "isotope": "27Al", "quadrupole_coupling_size_MHz": 7.2, "highest_NQR_line_MHz": 2.13}, "Al7": {"Vzz_1e21_V_per_m2": -3.1, "asymmetry": 0.63, "Vzz_axis": "towards a neighbouring Fe", "isotope": "27Al", "quadrupole_coupling_size_MHz": 11.0, "highest_NQR_line_MHz": 3.09}, "Al8": {"Vzz_1e21_V_per_m2": -3.12, "asymmetry": 0.62, "Vzz_axis": "towards a neighbouring Fe", "isotope": "27Al", "quadrupole_coupling_size_MHz": 11.1, "highest_NQR_line_MHz": 3.12}, "Al9": {"Vzz_1e21_V_per_m2": 2.27, "asymmetry": 1.0, "isotope": "27Al", "quadrupole_coupling_size_MHz": 8.04, "highest_NQR_line_MHz": 2.13}, "Al10": {"Vzz_1e21_V_per_m2": -2.19, "asymmetry": 0.99, "isotope": "27Al", "quadrupole_coupling_size_MHz": 7.76, "highest_NQR_line_MHz": 2.06}, "Al11": {"Vzz_1e21_V_per_m2": -2.35, "asymmetry": 0.73, "Vzz_axis": "at 21° to its shortest bond (to Ni)", "isotope": "27Al", "quadrupole_coupling_size_MHz": 8.33, "highest_NQR_line_MHz": 2.3}, "Al12": {"Vzz_1e21_V_per_m2": -4.12, "asymmetry": 0.44, "Vzz_axis": "at 19° to its shortest bond (to Fe)", "isotope": "27Al", "quadrupole_coupling_size_MHz": 14.6, "highest_NQR_line_MHz": 4.23}, "Al13": {"Vzz_1e21_V_per_m2": -3.03, "asymmetry": 0.71, "Vzz_axis": "towards a neighbouring Fe", "isotope": "27Al", "quadrupole_coupling_size_MHz": 10.8, "highest_NQR_line_MHz": 2.98}, "Al14": {"Vzz_1e21_V_per_m2": -3.03, "asymmetry": 0.71, "Vzz_axis": "towards a neighbouring Fe", "isotope": "27Al", "quadrupole_coupling_size_MHz": 10.7, "highest_NQR_line_MHz": 2.98}, "Al15": {"Vzz_1e21_V_per_m2": -4.07, "asymmetry": 0.47, "Vzz_axis": "at 20° to its shortest bond (to Fe)", "isotope": "27Al", "quadrupole_coupling_size_MHz": 14.4, "highest_NQR_line_MHz": 4.16}, "Al16": {"Vzz_1e21_V_per_m2": -2.17, "asymmetry": 0.73, "Vzz_axis": "at 23° to its shortest bond (to Ni)", "isotope": "27Al", "quadrupole_coupling_size_MHz": 7.68, "highest_NQR_line_MHz": 2.12}, "Al17": {"Vzz_1e21_V_per_m2": -2.36, "asymmetry": 0.84, "Vzz_axis": "at 21° to its shortest bond (to Ni)", "isotope": "27Al", "quadrupole_coupling_size_MHz": 8.37, "highest_NQR_line_MHz": 2.27}, "Al18": {"Vzz_1e21_V_per_m2": -2.24, "asymmetry": 0.59, "Vzz_axis": "at 22° to its shortest bond (to Ni)", "isotope": "27Al", "quadrupole_coupling_size_MHz": 7.96, "highest_NQR_line_MHz": 2.25}, "Al19": {"Vzz_1e21_V_per_m2": -2.19, "asymmetry": 0.32, "Vzz_axis": "at 17° to its shortest bond (to Fe)", "isotope": "27Al", "quadrupole_coupling_size_MHz": 7.75, "highest_NQR_line_MHz": 2.28}, "Al20": {"Vzz_1e21_V_per_m2": -1.94, "asymmetry": 0.42, "Vzz_axis": "at 16° to its shortest bond (to Fe)", "isotope": "27Al", "quadrupole_coupling_size_MHz": 6.87, "highest_NQR_line_MHz": 2.0}, "Al21": {"Vzz_1e21_V_per_m2": -2.02, "asymmetry": 0.37, "Vzz_axis": "at 15° to its shortest bond (to Fe)", "isotope": "27Al", "quadrupole_coupling_size_MHz": 7.15, "highest_NQR_line_MHz": 2.09}, "Al22": {"Vzz_1e21_V_per_m2": 1.36, "asymmetry": 0.85, "Vzz_axis": "at 83° to its shortest bond (to Ni)", "isotope": "27Al", "quadrupole_coupling_size_MHz": 4.8, "highest_NQR_line_MHz": 1.3}, "Al23": {"Vzz_1e21_V_per_m2": 1.32, "asymmetry": 0.91, "Vzz_axis": "at 83° to its shortest bond (to Ni)", "isotope": "27Al", "quadrupole_coupling_size_MHz": 4.69, "highest_NQR_line_MHz": 1.26}, "Al24": {"Vzz_1e21_V_per_m2": -2.3, "asymmetry": 0.74, "Vzz_axis": "towards a neighbouring Fe", "isotope": "27Al", "quadrupole_coupling_size_MHz": 8.14, "highest_NQR_line_MHz": 2.25}, "Al25": {"Vzz_1e21_V_per_m2": -3.1, "asymmetry": 0.25, "Vzz_axis": "towards a neighbouring Fe", "isotope": "27Al", "quadrupole_coupling_size_MHz": 11.0, "highest_NQR_line_MHz": 3.26}, "Al26": {"Vzz_1e21_V_per_m2": -2.77, "asymmetry": 0.3, "Vzz_axis": "at 22° to its shortest bond (to Fe)", "isotope": "27Al", "quadrupole_coupling_size_MHz": 9.81, "highest_NQR_line_MHz": 2.89}, "Al27": {"Vzz_1e21_V_per_m2": -2.18, "asymmetry": 0.33, "Vzz_axis": "at 34° to its shortest bond (to Ni)", "isotope": "27Al", "quadrupole_coupling_size_MHz": 7.74, "highest_NQR_line_MHz": 2.27}, "Al28": {"Vzz_1e21_V_per_m2": -2.13, "asymmetry": 0.29, "Vzz_axis": "at 33° to its shortest bond (to Ni)", "isotope": "27Al", "quadrupole_coupling_size_MHz": 7.56, "highest_NQR_line_MHz": 2.23}, "Al29": {"Vzz_1e21_V_per_m2": -2.24, "asymmetry": 0.25, "Vzz_axis": "at 31° to its shortest bond (to Ni)", "isotope": "27Al", "quadrupole_coupling_size_MHz": 7.94, "highest_NQR_line_MHz": 2.35}, "Al30": {"Vzz_1e21_V_per_m2": -2.19, "asymmetry": 0.21, "Vzz_axis": "at 32° to its shortest bond (to Ni)", "isotope": "27Al", "quadrupole_coupling_size_MHz": 7.75, "highest_NQR_line_MHz": 2.3}, "Al31": {"Vzz_1e21_V_per_m2": 2.34, "asymmetry": 0.85, "Vzz_axis": "at 88° to its shortest bond (to Ni)", "isotope": "27Al", "quadrupole_coupling_size_MHz": 8.29, "highest_NQR_line_MHz": 2.25}, "Al32": {"Vzz_1e21_V_per_m2": 2.24, "asymmetry": 0.85, "Vzz_axis": "at 87° to its shortest bond (to Ni)", "isotope": "27Al", "quadrupole_coupling_size_MHz": 7.94, "highest_NQR_line_MHz": 2.15}, "Al33": {"Vzz_1e21_V_per_m2": 2.33, "asymmetry": 0.83, "Vzz_axis": "at 87° to its shortest bond (to Ni)", "isotope": "27Al", "quadrupole_coupling_size_MHz": 8.27, "highest_NQR_line_MHz": 2.25}, "Al34": {"Vzz_1e21_V_per_m2": -3.01, "asymmetry": 0.85, "Vzz_axis": "at 14° to its shortest bond (to Fe)", "isotope": "27Al", "quadrupole_coupling_size_MHz": 10.7, "highest_NQR_line_MHz": 2.9}, "Al35": {"Vzz_1e21_V_per_m2": -3.01, "asymmetry": 0.85, "Vzz_axis": "at 13° to its shortest bond (to Fe)", "isotope": "27Al", "quadrupole_coupling_size_MHz": 10.7, "highest_NQR_line_MHz": 2.89}, "Al36": {"Vzz_1e21_V_per_m2": -4.23, "asymmetry": 0.59, "Vzz_axis": "at 23° to its shortest bond (to Fe)", "isotope": "27Al", "quadrupole_coupling_size_MHz": 15.0, "highest_NQR_line_MHz": 4.24}, "Al37": {"Vzz_1e21_V_per_m2": -4.54, "asymmetry": 0.32, "Vzz_axis": "along its bonds to Fe and Ni", "isotope": "27Al", "quadrupole_coupling_size_MHz": 16.1, "highest_NQR_line_MHz": 4.73}, "Al38": {"Vzz_1e21_V_per_m2": -4.51, "asymmetry": 0.2, "Vzz_axis": "along its bonds to Fe and Ni", "isotope": "27Al", "quadrupole_coupling_size_MHz": 16.0, "highest_NQR_line_MHz": 4.76}, "Al39": {"Vzz_1e21_V_per_m2": -4.55, "asymmetry": 0.22, "Vzz_axis": "along its bonds to Fe and Ni", "isotope": "27Al", "quadrupole_coupling_size_MHz": 16.1, "highest_NQR_line_MHz": 4.79}, "Al40": {"Vzz_1e21_V_per_m2": -4.56, "asymmetry": 0.35, "Vzz_axis": "along its bonds to Fe and Ni", "isotope": "27Al", "quadrupole_coupling_size_MHz": 16.2, "highest_NQR_line_MHz": 4.74}, "Al41": {"Vzz_1e21_V_per_m2": -3.61, "asymmetry": 0.38, "Vzz_axis": "towards a neighbouring Ni", "isotope": "27Al", "quadrupole_coupling_size_MHz": 12.8, "highest_NQR_line_MHz": 3.73}, "Al42": {"Vzz_1e21_V_per_m2": -3.51, "asymmetry": 0.4, "Vzz_axis": "towards a neighbouring Ni", "isotope": "27Al", "quadrupole_coupling_size_MHz": 12.4, "highest_NQR_line_MHz": 3.62}, "Al43": {"Vzz_1e21_V_per_m2": -4.25, "asymmetry": 0.6, "Vzz_axis": "at 23° to its shortest bond (to Fe)", "isotope": "27Al", "quadrupole_coupling_size_MHz": 15.1, "highest_NQR_line_MHz": 4.26}, "Al44": {"Vzz_1e21_V_per_m2": 2.05, "asymmetry": 0.94, "Vzz_axis": "at 90° to its shortest bond (to Ni)", "isotope": "27Al", "quadrupole_coupling_size_MHz": 7.28, "highest_NQR_line_MHz": 1.95}, "Al45": {"Vzz_1e21_V_per_m2": -3.38, "asymmetry": 0.6, "Vzz_axis": "towards a neighbouring Fe", "isotope": "27Al", "quadrupole_coupling_size_MHz": 12.0, "highest_NQR_line_MHz": 3.39}, "Al46": {"Vzz_1e21_V_per_m2": 2.2, "asymmetry": 0.96, "Vzz_axis": "at 90° to its shortest bond (to Ni)", "isotope": "27Al", "quadrupole_coupling_size_MHz": 7.79, "highest_NQR_line_MHz": 2.07}, "Al47": {"Vzz_1e21_V_per_m2": -3.4, "asymmetry": 0.61, "Vzz_axis": "towards a neighbouring Fe", "isotope": "27Al", "quadrupole_coupling_size_MHz": 12.0, "highest_NQR_line_MHz": 3.4}, "Al48": {"Vzz_1e21_V_per_m2": 2.51, "asymmetry": 0.85, "Vzz_axis": "at 82° to its shortest bond (to Ni)", "isotope": "27Al", "quadrupole_coupling_size_MHz": 8.88, "highest_NQR_line_MHz": 2.41}, "Al49": {"Vzz_1e21_V_per_m2": -2.88, "asymmetry": 0.34, "Vzz_axis": "at 21° to its shortest bond (to Fe)", "isotope": "27Al", "quadrupole_coupling_size_MHz": 10.2, "highest_NQR_line_MHz": 3.0}, "Al50": {"Vzz_1e21_V_per_m2": -2.92, "asymmetry": 0.32, "Vzz_axis": "at 21° to its shortest bond (to Fe)", "isotope": "27Al", "quadrupole_coupling_size_MHz": 10.3, "highest_NQR_line_MHz": 3.04}, "Al51": {"Vzz_1e21_V_per_m2": -3.27, "asymmetry": 0.26, "Vzz_axis": "towards a neighbouring Fe", "isotope": "27Al", "quadrupole_coupling_size_MHz": 11.6, "highest_NQR_line_MHz": 3.43}, "Al52": {"Vzz_1e21_V_per_m2": -3.17, "asymmetry": 0.25, "Vzz_axis": "towards a neighbouring Fe", "isotope": "27Al", "quadrupole_coupling_size_MHz": 11.2, "highest_NQR_line_MHz": 3.33}, "Al53": {"Vzz_1e21_V_per_m2": -2.74, "asymmetry": 0.34, "Vzz_axis": "at 22° to its shortest bond (to Fe)", "isotope": "27Al", "quadrupole_coupling_size_MHz": 9.71, "highest_NQR_line_MHz": 2.85}, "Al54": {"Vzz_1e21_V_per_m2": -3.11, "asymmetry": 0.23, "Vzz_axis": "towards a neighbouring Fe", "isotope": "27Al", "quadrupole_coupling_size_MHz": 11.0, "highest_NQR_line_MHz": 3.27}}}, "structure": {"cell": {"a": 6.173, "b": 6.24, "c": 25.546, "alpha": 90.09, "beta": 95.43, "gamma": 90.01}, "sites": [["Fe", "1a", 0, 0, 0], ["Fe", "1a", 0.0008, 0.9989, 0.3339], ["Fe", "1a", 0.002, 0.0007, 0.6668], ["Fe", "1a", 0.4732, 0.4989, 0.2776], ["Ni", "1a", 0.0037, 0.2596, 0.8332], ["Ni", "1a", 0.0061, 0.2605, 0.5002], ["Ni", "1a", 0.4702, 0.5019, 0.9445], ["Ni", "1a", 0.4735, 0.5028, 0.611], ["Ni", "1a", 0.4736, 0.7638, 0.4448], ["Ni", "1a", 0.4735, 0.7617, 0.1112], ["Ni", "1a", 0.4741, 0.7633, 0.7777], ["Ni", "1a", 0.9998, 0.2617, 0.1662], ["Al", "1a", 0.1224, 0.6876, 0.3865], ["Al", "1a", 0.1256, 0.6885, 0.0534], ["Al", "1a", 0.1273, 0.6882, 0.7195], ["Al", "1a", 0.1277, 0.578, 0.8873], ["Al", "1a", 0.13, 0.5788, 0.5537], ["Al", "1a", 0.1319, 0.5745, 0.2223], ["Al", "1a", 0.1351, 0.3466, 0.9772], ["Al", "1a", 0.1377, 0.3467, 0.6436], ["Al", "1a", 0.1381, 0.9081, 0.478], ["Al", "1a", 0.1392, 0.907, 0.8116], ["Al", "1a", 0.1424, 0.9123, 0.1454], ["Al", "1a", 0.1453, 0.3419, 0.3101], ["Al", "1a", 0.327, 0.8542, 0.9666], ["Al", "1a", 0.3288, 0.8551, 0.6331], ["Al", "1a", 0.329, 0.8432, 0.301], ["Al", "1a", 0.332, 0.413, 0.7994], ["Al", "1a", 0.3333, 0.4127, 0.1337], ["Al", "1a", 0.3326, 0.4137, 0.4652], ["Al", "1a", 0.3408, 0.0745, 0.3892], ["Al", "1a", 0.3416, 0.0773, 0.0561], ["Al", "1a", 0.342, 0.0787, 0.7227], ["Al", "1a", 0.3499, 0.1844, 0.8903], ["Al", "1a", 0.3526, 0.1859, 0.5564], ["Al", "1a", 0.3515, 0.1872, 0.2244], ["Al", "1a", 0.5207, 0.7704, 0.2096], ["Al", "1a", 0.5237, 0.4959, 0.373], ["Al", "1a", 0.5236, 0.4921, 0.0413], ["Al", "1a", 0.5258, 0.4921, 0.7077], ["Al", "1a", 0.5273, 0.7737, 0.5414], ["Al", "1a", 0.5259, 0.7727, 0.875], ["Al", "1a", 0.6454, 0.0921, 0.1468], ["Al", "1a", 0.6466, 0.0966, 0.8123], ["Al", "1a", 0.6483, 0.0976, 0.4786], ["Al", "1a", 0.6529, 0.1669, 0.6447], ["Al", "1a", 0.6513, 0.1663, 0.9785], ["Al", "1a", 0.6534, 0.173, 0.3114], ["Al", "1a", 0.7311, 0.8893, 0.3872], ["Al", "1a", 0.737, 0.8852, 0.7216], ["Al", "1a", 0.7384, 0.8849, 0.0558], ["Al", "1a", 0.7401, 0.3892, 0.2232], ["Al", "1a", 0.7412, 0.3883, 0.5554], ["Al", "1a", 0.7401, 0.3872, 0.8894], ["Al", "1a", 0.8206, 0.6737, 0.2993], ["Al", "1a", 0.8259, 0.5897, 0.4638], ["Al", "1a", 0.8262, 0.6736, 0.9663], ["Al", "1a", 0.8275, 0.5905, 0.7981], ["Al", "1a", 0.8287, 0.675, 0.6323], ["Al", "1a", 0.8302, 0.594, 0.1321], ["Al", "1a", 0.9456, 0.9964, 0.9045], ["Al", "1a", 0.9486, 0.9977, 0.5711], ["Al", "1a", 0.9498, 0.269, 0.0687], ["Al", "1a", 0.951, 0.2691, 0.7352], ["Al", "1a", 0.9505, 0.9958, 0.2381], ["Al", "1a", 0.9539, 0.2697, 0.4017]], "relaxed_in": "r²SCAN", "starting_structure": "a calculated one from the Materials Project"}, "ground_state": {"method": "r²SCAN", "program": "our DFT code", "energy_above_hull_meV_per_atom": 2, "magnetic_order": "none"}, "notes_on_the_results": {"notes": ["By Löwdin's projections, Al37's p orbital along the axis of Vzz holds 0.85 electrons, and the two across it 0.65 each on average; Al39's p orbital along the axis of Vzz holds 0.85 electrons, and the two across it 0.65 each on average; Al40's p orbital along the axis of Vzz holds 0.85 electrons, and the two across it 0.65 each on average. These counts move charge from anions to cations, so they compare only between sites with like neighbours, and to about 0.03 electron. In our tests such counts followed large changes of a gradient, but not always those of about 10%.", "The gradient at Ni1, Ni2, Ni3, Ni4, Ni5, Ni6, Ni7 and Ni8 is less sure than the known error says. In our repeats of gradients over 0.3 × 10²¹ V/m² that passed our other checks, our DFT code's and VASP's sizes differed by over a quarter at 17 of 48 sites of Ni and 12 of 44 of Ir, against 4% of all others.", "At Fe1, Fe2, Fe3, Fe4, Ni1, Ni2, Ni3, Ni4, Ni5, Ni6, Ni7 and Ni8, a coarser mesh of k-points may change the gradient by up to a quarter, or by 0.04 × 10²¹ V/m² where it is small.", "Where the asymmetry is near 1, Vzz's sign and axis say little."]}, "run_times": {"this_property": ["Our DFT code, r²SCAN single point with electric field gradients, 2 runs (66 atoms): 3.0 min (60 k-points) and 6.8 min (120 k-points) on 16 vCPUs (Intel Xeon).", "Our DFT code, r²SCAN single point (66 atoms, 96 k-points): 13 min on 16 vCPUs (Intel Xeon).", "Together these used 6.2 vCPU-hours."]}}